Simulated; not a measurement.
{"what": "The least recoil energy that knocks InBr off a surface, as in sputtering and in the ion step of plasma atomic layer etching", "surface": "bare amorphous InGaZnO₄, then modified (O replaced by 2 Br: 4 in the cell, or 3.4 per nm²)", "kick": "It's given to the group InBr, led by its In, along the outward normal. All its atoms get the same velocity, whereas a real collision usually hits one. Of a recoil of the In alone, only 59% would be the motion of the group as a whole, so its threshold could be quite different.", "series": "Other records change the material, its ending, the modifier, its coverage, the kicked atoms or the angle.", "method": "Born–Oppenheimer molecular dynamics in plane-wave PAW DFT, with r²SCAN in VASP, a cutoff of 400 eV and no dipole correction. It has Γ alone, Gaussian smearing of 0.08 eV, whose free energy it follows, and the PAW files Br, Ga_d, H, In_d, O and Zn.", "search": "The kicked atoms are given one common velocity, and the rest start still, at 0 K. Velocity Verlet moves them on VASP's forces, with no thermostat and a time step that keeps each move under about 0.1 Å. As bonds stretch, the electrons are solved again from spin-polarised starts, and a lower state is taken. A trial near the threshold then goes back to about where that state became the lower. The energy that it still gains is added to the outward motion of the kicked atoms and their ligands. A trial ends once the leading atom has turned back, or has come clear, with whatever it carries, by 2.5 Å more than the covalent radii's sum and at least 4 Å, or by 0.8 Å less once it's over the whole slab and pulled by under 0.2 eV/Å. One that does neither in 1.6 ps or 700 steps, or that nears the slab's next image, counts as not leaving. One that is clear counts as leaving if it has energy to spare. That is its kinetic energy along the normal, less the binding that remains and the numerical drift of the total energy, of which a hot molecule, or one with atoms that weren't kicked, is charged only its rise's share. The binding comes from the slab and the fragment calculated apart, each neutral and as it stands. Kicks are tried until one that takes it off and one that doesn't lie within 6%. That assumes that a stronger kick never does less, which can fail where the atom runs into others or can take them with it. Where that seemed likely, a weaker kick was tried too.", "limits": "This is one site and one direction, and counts only the first flight. What leaves is taken to be neutral, and the electrons stay in their lowest state that was found. Their total spin is free to change, which a real flight may be too quick for, and would then cost more. There are no vibrations, which would spread the threshold, and no spin–orbit coupling, which would lower it for a heavy open-shell atom. It isn't the ion energy at which sputtering begins, since an ion passes on only part of its energy, and that has to be turned outwards.", "check_against_measurements": "Three thresholds in r²SCAN were checked against electron-beam damage. A threshold's largest part is the energy to free an atom, which was checked by 24 elements' cohesive energies, without zero-point or spin–orbit terms. In r²SCAN those are a mean of 0.36 eV (6%) off, and the differences between elements 0.51 eV (25%), of which 94% have the right sign. The three thresholds meet the marks that were set beforehand, and those differences miss theirs, of 20%. Neither check has a surface of this sort, so it's unchecked.", "slab": "Ga₁₂In₁₂Zn₁₂Br₈H₆O₄₇, over 116 Å². The slab was cut from a glass that the learned potential PET-MAD-S 1.6 quenched from the melt, and that r²SCAN+rVV10 relaxed to zero stress. Its lower part is held, and carries three split water molecules. That potential placed the water, and annealed the slab, and r²SCAN+rVV10 then chose among several forms. Of the surface before its modification: This is one patch of 1.2 nm² of one glass, whose sites differ from each other and from other patches'. The modified layer is the lowest, in r²SCAN+rVV10 in our DFT code, of those that learned potentials proposed after 7,530 trial structures. A plasma leaves a layer that is less ordered, and often thicker. Its lattice is r²SCAN+rVV10's, from our DFT code. Its free atoms were relaxed in r²SCAN in VASP, to a largest force of 0.03 eV/Å.", "threshold_in_r²SCAN": {"eV": 8.65, "between_eV": [8.416, 8.879], "found": "as the middle of those two kicks, to within 2.7%", "the_In_leaves_just_above_it_as": "InBr₂"}, "the_kicked_atoms": {"about": "In r²SCAN, before the kick. Bonds are judged by distance, up to 1.25 times the covalent radii's sum, but none is counted between a compound's cations, and only one for an H on a non-metal. Bader's charges scatter by about 0.1 e between like atoms.", "kicked_mass_Da": 194.7, "depth_of_the_In_under_the_highest_atom_Å": 1.86, "bonds_to_the_rest_Å": {"In–O": [2.07, 2.22, 2.29], "In–Br": [2.85, 2.99]}, "bonds_within_the_group_Å": {"In–Br": [2.48]}, "in_the_way": "Going straight, a kicked In would pass 2.60 Å from Br 92. They're 2.99 Å apart at rest, and their covalent radii sum to 2.62. That atom is carried off too.", "Bader_charges_e": {"the_kicked_In": 1.7, "the_whole_group": 1.2, "mean_of_the_atoms_that_hold_it": {"Br": -0.52, "O": -1.27}}, "the_slab's_gap_on_these_k_points_eV": 1.88}, "frozen_removal_energy": {"about": "The energy to take the kicked atoms far away with every atom frozen, theirs and the slab's, as single points on the r²SCAN structure. The slab and the free atoms are each neutral, and each the lowest that a few starting spins led to. The other methods start from r²SCAN's electronic states, and only rVV10 has long-range dispersion. Nothing relaxes, so it's more than a desorption energy.", "eV": {"r²SCAN": 6.59, "r²SCAN+rVV10": 7.02, "PBEsol": 6.28, "RPBE": 4.71, "HSE06": 6.7}, "the_methods": "agree that it costs energy", "spread_eV": 2.31, "spread_%_of_r²SCAN's": 35.1, "moments_in_r²SCAN_μB": {"free InBr": 0, "the slab that is left": 2.0}}, "trials_in_r²SCAN": [{"kick_eV": 8.416, "outcome": "the In turned back", "after_fs": 449, "steps_calculated": 151, "highest_rise_of_the_group's_centre_Å": 4.0, "gained_by_changes_of_spin_state_eV": 0.02, "drift_of_the_total_energy_%_of_the_kick": 1.6}, {"kick_eV": 8.879, "outcome": "InBr₂ leaves", "after_fs": 497, "steps_calculated": 167, "highest_rise_of_the_group's_centre_Å": 5.89, "kinetic_energy_along_the_normal_eV": 0.55, "binding_that_remains_eV": 0.17, "spare_eV": 0.31, "gained_by_changes_of_spin_state_eV": 0.03, "drift_of_the_total_energy_%_of_the_kick": 2.0}, {"kick_eV": 9.52, "outcome": "InBr₂ leaves", "after_fs": 392, "steps_calculated": 132, "highest_rise_of_the_group's_centre_Å": 6.03, "kinetic_energy_along_the_normal_eV": 1.41, "binding_that_remains_eV": 0.12, "spare_eV": 1.22, "gained_by_changes_of_spin_state_eV": 0.01, "drift_of_the_total_energy_%_of_the_kick": 1.3}], "the_slowest_flight_that_left": {"about": "In r²SCAN, after the kick of 8.879 eV. The rise, the kinetic energy and the pull are along the normal, for the centre of mass of the kicked atoms with any ligands that hung on them, less any that have broken away. Their moment is that within the PAW spheres, which hold only part of it.", "columns": ["fs", "rise_Å", "kinetic_energy_eV", "the_cell's_potential_energy_eV", "pull_back_eV_per_Å", "moment_μB"], "rows": [[20.04, 0.58, 7.67, 1.07, 3.17, 0.0], [38.04, 1.05, 6.11, 2.27, 3.4, 0.0], [59.04, 1.53, 4.54, 3.38, 3.09, 0.0], [86.04, 2.05, 3.13, 4.35, 2.32, 0.0], [116.04, 2.53, 2.18, 5.18, 1.68, 0.0], [152.04, 3.01, 1.5, 5.76, 1.06, 0.17], [197.04, 3.51, 1.04, 6.11, 0.42, 0.2], [248.04, 4.01, 0.91, 5.94, 0.53, 0.35], [305.03, 4.51, 0.61, 5.72, 0.63, 0.45], [377.03, 5.02, 0.55, 6.35, -0.61, 0.47], [440.03, 5.51, 0.55, 6.37, 0.55, 0.44]], "hardest_pull_eV_per_Å": 3.4, "at_a_rise_of_Å": 1.05, "as_InBr₂_comes_clear": {"angle_from_the_normal_deg": 44, "kinetic_energy_of_its_sideways_motion_eV": 0.52, "kinetic_energy_of_its_rotation_and_vibration_eV": 0.25, "kinetic_energy_of_the_slab_eV": 1.51, "largest_move_of_an_atom_of_the_slab_Å": 1.2}}, "tests_of_the_method": {"The frozen removal energy in r²SCAN on a shifted 2×2 mesh": {"eV": 6.63, "difference_eV": 0.05, "difference_%": 0.7}}, "structure": {"about": "In Å, with atoms counted from 0.", "cell": [[10.829, 0.0, 0.0], [0.318, 10.751, 0.0], [0.0, 0.0, 25.9]], "symbols": ["O", "O", "Zn", "Zn", "O", "In", "In", "O", "O", "O", "Zn", "O", "O", "In", "Ga", "Ga", "O", "O", "O", "O", "O", "Zn", "O", "In", "In", "O", "O", "O", "O", "In", "O", "In", "Zn", "O", "Ga", "Zn", "In", "O", "Zn", "O", "O", "H", "H", "O", "H", "H", "O", "H", "H", "In", "O", "O", "O", "O", "Ga", "O", "O", "Zn", "O", "O", "Ga", "O", "O", "O", "O", "Ga", "Ga", "In", "Zn", "Zn", "In", "In", "Ga", "O", "O", "O", "Ga", "O", "O", "Zn", "Zn", "O", "O", "O", "Ga", "Ga", "Ga", "O", "Br", "Br", "O", "Br", "Br", "Br", "Br", "Br", "Br"], "positions": [[8.868, 9.608, 3.05], [4.489, 2.702, 5.114], [3.717, 7.121, 3.902], [6.086, 3.032, 4.03], [6.423, 4.947, 3.963], [3.377, 4.463, 5.578], [2.622, 1.39, 5.402], [1.716, 3.176, 5.243], [3.888, 10.652, 4.162], [0.259, 7.92, 5.051], [0.766, 6.134, 4.088], [2.601, 5.678, 4.016], [10.501, 5.272, 5.447], [7.698, 0.346, 4.124], [4.83, 9.322, 5.173], [9.493, 8.29, 4.071], [5.386, 7.717, 4.442], [3.435, 8.628, 6.243], [8.09, 4.944, 6.619], [6.345, 10.305, 5.376], [8.415, 7.617, 5.45], [1.709, 9.127, 5.236], [9.246, 10.39, 5.787], [6.727, 6.307, 5.645], [10.23, 7.105, 6.838], [7.258, 2.042, 5.269], [2.184, 5.177, 7.183], [3.678, 0.929, 7.12], [9.913, 2.411, 6.734], [0.573, 3.853, 6.89], [4.987, 5.459, 6.582], [7.68, 9.351, 6.783], [4.381, 7.154, 7.381], [0.994, 0.127, 5.881], [10.218, 0.599, 6.681], [8.079, 2.971, 6.749], [5.629, 1.426, 6.6], [6.286, 7.765, 7.385], [2.419, 8.978, 7.968], [6.467, 2.804, 7.964], [10.09, 6.826, 2.95], [9.985, 6.903, 2.0], [9.552, 5.044, 5.396], [6.706, 1.677, 2.732], [6.159, 1.301, 2.038], [6.772, 5.285, 3.134], [2.513, 8.651, 3.381], [1.832, 8.44, 2.737], [3.297, 10.146, 3.561], [2.44, 5.514, 9.318], [0.592, 8.456, 7.877], [3.384, 7.385, 8.959], [10.18, 5.545, 8.375], [6.998, 5.753, 9.201], [10.277, 9.285, 9.108], [8.803, 8.303, 8.349], [6.653, 0.12, 7.961], [5.572, 4.549, 8.306], [2.945, 10.166, 9.359], [1.507, 2.232, 8.106], [2.949, 1.242, 8.876], [9.991, 0.293, 8.513], [4.222, 4.521, 9.707], [4.515, 1.617, 9.863], [8.892, 3.325, 9.354], [8.411, 4.87, 8.464], [7.148, 7.611, 9.182], [6.691, 1.313, 9.582], [4.133, 8.758, 10.14], [9.063, 0.713, 12.357], [1.093, 2.799, 12.183], [10.731, 2.082, 9.444], [4.766, 3.177, 10.838], [8.201, 7.834, 10.946], [1.678, 1.466, 10.71], [9.124, 5.143, 11.388], [8.383, 3.388, 11.322], [8.118, 10.882, 10.97], [0.997, 4.02, 10.253], [0.634, 7.951, 11.843], [1.751, 10.383, 11.021], [6.621, 3.013, 10.861], [6.014, 8.831, 10.106], [10.873, 9.478, 10.823], [8.293, 6.562, 12.251], [7.204, 9.359, 11.444], [10.585, 5.37, 10.275], [0.995, 6.665, 10.503], [3.813, 3.1, 12.962], [3.045, 8.638, 12.399], [9.913, 2.247, 11.417], [6.565, 9.65, 13.63], [0.261, 0.336, 13.665], [6.332, 5.884, 13.18], [9.94, 7.564, 13.705], [0.642, 4.369, 14.044], [7.936, 2.559, 13.676]], "held_atoms": [0, 1, 2, 3, 4, 5, 6, 7, 8, 9, 10, 11, 12, 13, 14, 15, 16, 17, 18, 19, 20, 21, 22, 23, 24, 25, 26, 27, 28, 29, 30, 31, 32, 33, 34, 35, 36, 37, 38, 39, 40, 41, 42, 43, 44, 45, 46, 47, 48], "kicked_atoms": [70, 95], "direction_of_the_kick": [0, 0, 1], "moves_of_over_0.2_Å_by_the_end_of_the_trial_at_8.879_eV": {"O 50": [-0.06, 0.14, -0.14], "O 52": [-0.05, 0.4, 0.15], "O 59": [-0.04, -0.23, -0.12], "O 62": [-0.03, -0.09, -0.21], "O 63": [-0.17, -0.12, 0.11], "O 64": [0.1, 0.26, -0.21], "Ga 65": [0.05, 0.31, -0.07], "In 67": [-0.31, -0.2, 0.09], "Zn 68": [-0.11, 0.15, 0.11], "Zn 69": [-0.76, 0.24, 0.22], "In 70": [-0.96, -1.79, 5.81], "In 71": [-0.12, -0.07, 0.23], "Ga 72": [-0.21, -0.01, -0.02], "O 73": [-0.18, -0.06, 0.27], "O 74": [-0.15, -0.1, -0.14], "Ga 76": [-0.27, 0.13, -0.51], "O 77": [-0.63, -0.03, 0.37], "O 78": [-0.13, -0.16, -0.85], "Zn 79": [0.3, -0.2, -0.21], "Zn 80": [-0.31, 0.0, -0.12], "O 81": [-0.21, -0.03, -0.03], "O 83": [-0.02, -0.32, -0.12], "Ga 84": [0.26, -0.17, 0.05], "Ga 85": [-0.28, -0.19, 0.36], "Ga 86": [0.09, -0.3, -0.01], "O 87": [0.22, -0.55, 0.28], "Br 88": [-0.48, 0.46, -0.32], "Br 89": [-0.13, 0.28, 0.08], "O 90": [-0.69, -0.18, -0.15], "Br 91": [0.24, -0.3, 0.47], "Br 92": [0.38, -1.29, 2.88], "Br 93": [0.5, -0.39, 0.28], "Br 94": [0.57, -0.39, -0.16], "Br 95": [0.99, -3.85, 5.99], "Br 96": [0.68, -0.55, 0.82]}}, "run_times": ["r²SCAN relaxation in VASP (97 atoms): 1,021 s on 16 vCPUs (AMD EPYC).", "single point in VASP (r²SCAN), 6 runs (94 to 97 atoms): 267 to 2,306 s each on 16 vCPUs (AMD EPYC, Intel Xeon).", "single points of a free atom or molecule in VASP, in several spin states (r²SCAN), 3 runs (2 to 3 atoms): 52 to 81 s each on 16 vCPUs (AMD EPYC).", "a leg of a r²SCAN trajectory in VASP, 22 runs (97 atoms): 736 to 5,875 s each on 16 vCPUs (AMD EPYC, Intel Xeon).", "single points in VASP (r²SCAN, r²SCAN+rVV10, PBEsol, RPBE), 2 runs (95 to 97 atoms): 376 to 1,566 s each on 16 vCPUs (AMD EPYC).", "single points of a free atom or molecule in VASP, in several spin states (r²SCAN, r²SCAN+rVV10, PBEsol, RPBE) (2 atoms): 118 s on 16 vCPUs (AMD EPYC).", "r²SCAN single point in VASP, with Bader's charges by critic2 (97 atoms): 254 s on 16 vCPUs (AMD EPYC).", "single points in VASP (r²SCAN, HSE06), 2 runs (95 to 97 atoms): 1,453 to 3,558 s each on 16 vCPUs (AMD EPYC, Intel Xeon).", "single points of a free atom or molecule in VASP, in several spin states (r²SCAN, HSE06) (2 atoms): 82 s on 16 vCPUs (AMD EPYC)."]}